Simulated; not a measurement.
{"formula": "SrLaPd2Sb2", "space_group": "P-3m1", "property": "optical response and colour of a metal", "method": {"name": "r²SCAN+rVV10", "program": "dft", "known_error": "In our tests on 21 metals, its reflectance near 633 nm missed the measured one by 4 percentage points in the median, but by 19 to 28 in copper, TiN and AuAl₂, and in an earlier test by 38 in VN."}, "notes": ["The spectrum is that of independent particles, without local fields or spin–orbit coupling. The free electrons' damping isn't calculated, but taken as 0.1 eV. The transitions between bands are smeared by 0.1 eV, and their lifetimes, which would smooth peaks and dips, are left out.", "A reflectance is a flat surface's at normal incidence, and the colour is that of its mirror reflection in daylight. They and ε are means over polarisations. The film is free-standing and has that mean ε, and the sunlight is AM1.5G. The sphere is far smaller than the wavelength, and a value for a range is a mean over photon energy. The dip is the lowest clear local minimum from 390 to 750 nm, and its place is only rough.", "r²SCAN+rVV10 misplaces the f levels of La, so the transitions from or to them are unreliable.", "The lowest plasmon is taken as the first energy at which ε₁ rises through zero with an ε₂ under 2, or under 5 if that zero is sharp. The strongest peak of energy loss can lie far higher. Over 8 eV ε₁ often grazes zero, so the plasmon can be many eV wide, and another zero could have counted. Its energy hasn't been tested against measurement."], "structure": {"cell": {"a": 4.56, "c": 8.695}, "sites": [["Sr", "1a", 0, 0, 0], ["La", "1b", 0, 0, 0.5], ["Pd", "2d", "1/3", "2/3", 0.2598], ["Sb", "2d", "1/3", "2/3", 0.7424]], "relaxed_in": "r²SCAN+rVV10", "starting_structure": "a guess, made by putting other elements into another crystal's structure, and relaxing or resizing it with learned potentials"}, "values": {"unscreened_plasma_energy_of_free_electrons_eV": 3.41, "least_unscreened_plasma_energy_over_polarisations_eV": 0.52, "polarisation_of_plasmon_and_onset": "across c", "lowest_plasmon_eV": 12.42, "interband_onset_eV": null, "reflectance_percent": {"450 nm": 33, "550 nm": 41, "633 nm": 41, "650 nm": 42}, "permittivity_at_633_nm": {"ε1": 3.7, "ε2": 11}, "dip_in_reflectance": {"wavelength_nm": 470, "reflectance_percent": 32}, "interband_ε2": {"0.5 eV": 22, "0.75 eV": 13, "1 eV": 9.6, "1.25 eV": 11, "1.5 eV": 17, "2 eV": 11, "3 eV": 9.1, "5 eV": 6.9}, "colour_CIELAB": {"L*": 70, "a*": -3, "b*": 8, "C*": 9}, "sunlight_absorbed_by_an_opaque_piece_percent": 54, "daylight_through_a_10_nm_film_percent": 38, "width_of_hyperbolic_range_eV": 0.15, "absorption_of_a_small_sphere_in_water_um2_per_um3": {"400 to 700 nm": 19, "700 to 1350 nm": 7.6}, "mean_interband_ε2_from_800_to_2500_nm": 14}, "ground_state": {"method": "r²SCAN+rVV10", "program": "dft", "energy_above_hull_meV_per_atom": 0, "magnetic_order": "none"}, "notes_on_the_results": {"notes": ["The free electrons' plasma energy is 3.41 eV (4.2 across c and 0.5 along c). The plasmon is given for light polarised across c, where the crystal conducts best. That polarisation's ε₁ first rises through zero at 1.20 eV, but with an ε₂ of 9.2 that is too damped to count as a plasmon. The lowest zero that is sharp, or has little loss, is the plasmon at 12.42 eV.", "Up to 8 eV, the mean ε₂ of the transitions between bands has local peaks of 23 at 0.6 eV and 17 at 1.5 eV. For light polarised across c, the ε₂ of the transitions between bands is already over 1 at 0.3 eV, the lowest energy that is looked at, so no onset is given. A clear window, in which it stays under 1 just above the plasmon, is looked for only where the plasmon lies under 5 eV.", "Between 0.5 and 5 eV, a small sphere of it in water absorbs with its most prominent peak at 2.52 eV, where its cross-section for each volume is 25 μm² per μm³ and ε is 1.2 + 8.1i for the polarisation that absorbs most. By 5 eV that cross-section has risen further, to 54. The sphere's plasmon needs ε₁ near −3.5 and a small ε₂.", "From 0.3 eV, the lowest energy that is looked at, to 0.45 eV the crystal is hyperbolic: ε₁ is negative for one polarisation and positive for another, and in both larger in size than ε₂. The loss matters least at 0.34 eV, where ε is −103 + 53i across c and 12 + 5.9i along c. Its upper end is set by the negative ε₁, and just beyond it ε is −44 + 45i across c."]}, "run_times": {"this_property": ["r²SCAN+rVV10 single point with independent-particle optics (6 atoms, 450 k-points, 115 bands, k·p interpolation between the k-points): 80 s on 4 vCPUs (AMD EPYC)."]}}